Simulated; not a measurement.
{"formula": "ThOTe", "space_group": "P4/nmm", "property": "an insulator's quasiparticle gap, as photoemission measures it", "method": {"name": "G₀W₀, starting from the crystal as relaxed in r²SCAN", "program": "dft", "settings": {"start": "HSE06"}, "as_run": ["G₀W₀ from HSE06, by the DFT code, on the structure that r²SCAN relaxed in the DFT code, with the screening's full dependence on frequency and without spin–orbit coupling or phonons. G₀W₀'s gap includes the effect of the self-energy's off-diagonal terms."], "by_quantity": ["band gap, least direct gap: G₀W₀ from HSE06"], "in_general": "One step of many-body perturbation theory corrects a starting functional's band edges for screened exchange and correlation. Excitons, phonons and spin–orbit coupling, which usually lower absorption edges, are left out. Started from r²SCAN it averaged 0.1 eV above 24 simple solids' measured gaps, and started from HSE06 0.3, scattering by 0.2. Those tests extrapolated the basis, where this calculation takes the DFT code's correction for it, and their errors needn't hold where compact d or f levels form a band edge. None of these tests had the self-energy's off-diagonal terms. The DFT code calculates the quasiparticle levels. Our own scripts extrapolate them in k-points, apply the DFT code's correction for the incomplete basis and the effect of its off-diagonal terms, interpolate the corrections onto the crystal's denser bands, and for heavy atoms may estimate spin–orbit coupling from its effect in r²SCAN."}, "caution": "Some of these results are doubtful; see the notes after them.", "values": {"band_gap_by_G₀W₀_from_HSE06_in_eV": 1.96, "least_direct_gap_by_G₀W₀_from_HSE06_in_eV": 1.96, "excess_of_the_least_direct_gap_over_the_band_gap_by_G₀W₀_from_HSE06_in_eV": 0}, "structure": {"origin_choice": 2, "cell": {"a": 4.041, "c": 8.969}, "sites": [["Th", "2c", 0.25, 0.25, 0.1466], ["O", "2a", 0.75, 0.25, 0], ["Te", "2c", 0.25, 0.25, 0.6724]], "relaxed_in": "r²SCAN", "starting_structure": "a measured one from the Crystallography Open Database"}, "notes_on_the_results": {"notes": ["G₀W₀ from HSE06, by the DFT code, on the structure that r²SCAN relaxed in the DFT code, with the screening's full dependence on frequency and without spin–orbit coupling or phonons. G₀W₀'s gap includes the effect of the self-energy's off-diagonal terms.", "Band gap by G₀W₀: 1.96 eV, direct, at Γ.", "In HSE06, G₀W₀'s two edge states lie 1.43 eV apart. With bare exact exchange in place of HSE06's exchange and correlation they would lie 7.3 eV apart, so screening and the bands' mixing together take back 5.3 eV. The quasiparticles' weights Z are 0.80 at the top and 0.80 at the bottom.", "Convergence: 75 k-points, with the screening and the empty bands cut off at 100 eV, give an unconverged 1.91 eV between the two states that form the edges once the basis is corrected, but before the bands mix. Extrapolating the mesh, from 50 and 75 points, changes that by 0.00 eV. The DFT code's own correction for the incomplete basis, taken from two further runs on that finer mesh, one without it and one with it and with the program's own choice of bands and screening cutoff, changes it by +0.05 eV. The self-energy's off-diagonal terms, which let the bands mix, are from one more run on that mesh, with more bands, and change the gap by −0.01 eV. The numerical error is about ±0.25 eV, mostly from the basis. That error's share from the basis isn't measured for this crystal, but is taken as 40% of the correction, and at least 0.25 eV. That of the mixing is taken as 2% of the gap.", "HSE06 can mix the empty f levels of Th with the d levels, which the off-diagonal terms can undo. The weights Z, the gaps between the same states and any remark on the bands' order are for the states before they mix. The compact f levels of Th converge very slowly with the basis in GW, so where they form a band edge, the gap rests on the DFT code's correction for that basis, and may be off by a few tenths of an eV. Spin–orbit coupling narrows r²SCAN's gap by 0.30 eV.", "The self-energy's off-diagonal terms, which G₀W₀ usually leaves out, are included here. They change its band gap by −0.01 eV, and that figure may be off by an amount that isn't measured for this crystal. But for Th their effect is less sure, and may be overstated."], "on_the_method": {"caveats": ["HSE06 can mix the empty f levels of Th with the d levels, which the off-diagonal terms can undo. The weights Z, the gaps between the same states and any remark on the bands' order are for the states before they mix. The compact f levels of Th converge very slowly with the basis in GW, so where they form a band edge, the gap rests on the DFT code's correction for that basis, and may be off by a few tenths of an eV.", "The self-energy's off-diagonal terms, which G₀W₀ usually leaves out, are included here. They change its band gap by −0.01 eV, and that figure may be off by an amount that isn't measured for this crystal. But for Th their effect is less sure, and may be overstated.", "The numerical error is about ±0.25 eV, mostly from the basis. That error's share from the basis isn't measured for this crystal, but is taken as 40% of the correction, and at least 0.25 eV. That of the mixing is taken as 2% of the gap."], "uncertainty_of_the_calculation": {"band gap": "0.25 eV"}}}, "run_times": {"this_calculation": ["G₀W₀@HSE06 quasiparticle energies with their ground state (6 atoms, 50 k-points, 366 bands, 100 eV screening cutoff): 77 s on 4 vCPUs (AMD EPYC).", "G₀W₀@HSE06 quasiparticle energies with their ground state (6 atoms, 75 k-points, 366 bands, 100 eV screening cutoff): 18 s on 16 vCPUs (AMD EPYC).", "G₀W₀@HSE06 quasiparticle energies without the basis correction, with their ground state (6 atoms, 75 k-points, 366 bands, 100 eV screening cutoff): 88 s on 4 vCPUs (Intel Xeon).", "G₀W₀@HSE06 quasiparticle energies with the basis correction, with their ground state (6 atoms, 75 k-points, 251 bands, 100 eV screening cutoff): 98 s on 4 vCPUs (Intel Xeon).", "G₀W₀@HSE06 quasiparticle energies with the basis correction and off-diagonal terms, with their ground state (6 atoms, 75 k-points, 305 bands, 100 eV screening cutoff): 2.0 min on 16 vCPUs (Intel Xeon).", "r²SCAN single point with band energies (6 atoms, 64 k-points, bands at 16 k-points): 8 s on 4 vCPUs (AMD EPYC).", "r²SCAN+SOC single point with band energies (6 atoms, 64 k-points, with a search for the band edges over many further k-points): 6 s on 16 vCPUs (AMD EPYC).", "Together these used 57 vCPU-minutes."]}}